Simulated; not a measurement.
{"formula": "Sr3Ta2O7", "space_group": "I4/mmm", "property": "plasma frequency and Fermi velocity", "method": {"name": "r²SCAN", "program": "The DFT code and BoltzTraP2 26.3.1", "known_error": "In our tests on 28 metals, its plasma frequencies missed the measured ones by 13% in the median and were mostly too high, most of all in the magnets Fe and FeSn, at 1.7 and 2.6 times the measured."}, "notes": ["BoltzTraP2 interpolated the bands from 302 irreducible k-points. The sums over the Fermi surface are at 300 K, without spin–orbit coupling. The plasma frequency is Drude's, unscreened. All electrons are taken to have one mean free path λ, which isn't calculated. Correlations that make electrons heavier are left out."], "values": {"plasma_frequency_eV": 3.6, "rms_fermi_velocity_1e5_m_per_s": 5.86, "resistivity_times_mean_free_path_1e-16_ohm_m2": 23.0, "lowest_plasma_frequency_eV": 0.93, "highest_plasma_frequency_eV": 4.35, "resistivity_times_mean_free_path_along_best_axis_1e-16_ohm_m2": 15.7, "resistivity_times_mean_free_path_along_worst_axis_1e-16_ohm_m2": 298}, "structure": {"cell": {"a": 4.017, "c": 20.736}, "sites": [["Sr", "2a", 0, 0, 0], ["Sr", "4e", 0, 0, 0.1864], ["Ta", "4e", 0, 0, 0.4025], ["O", "2b", 0, 0, 0.5], ["O", "4e", 0, 0, 0.303], ["O", "8g", 0, 0.5, 0.0969]], "relaxed_in": "r²SCAN", "starting_structure": "a calculated one from the Alexandria database"}, "ground_state": {"method": "r²SCAN", "program": "dft", "energy_above_hull_meV_per_atom": 78, "magnetic_order": "none"}, "notes_on_the_results": {"notes": ["The plasma frequency is 4.35 eV in the ab plane and 0.93 along c, with a root mean square of 3.60. On their own k-mesh, these sums have 0.20 states per eV and atom at the Fermi level.", "The resistivity times λ is 15.7 × 10⁻¹⁶ Ω m² in the ab plane and 298 along c, with a harmonic mean of 23.0."]}, "run_times": {"this_property": ["r²SCAN single point with band energies (12 atoms, 256 k-points, bands at 60 k-points): 13 s on 4 vCPUs (AMD EPYC).", "r²SCAN single point with band energies, 4 runs (12 atoms, 256 k-points): from 10 s (bands at 157 k-points) to 14 s (bands at 320 k-points) on 16 vCPUs (AMD EPYC), summing to 48 s.", "BoltzTraP2, band interpolation and Boltzmann transport, 3 runs (12 atoms, 4 bands): from 4 s (60 irreducible k-points) to 4 s (302 irreducible k-points) on 4 vCPUs (Intel Xeon), summing to 12 s.", "Together these used 14 vCPU-minutes."]}}